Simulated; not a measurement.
{"formula": "Y6C2TeSe3", "space_group": "C2/m", "property": "plasma frequency and Fermi velocity", "method": {"name": "r²SCAN", "program": "The DFT code and BoltzTraP2 26.3.1", "known_error": "In our tests on 28 metals, its plasma frequencies missed the measured ones by 13% in the median and were mostly too high, most of all in the magnets Fe and FeSn, at 1.7 and 2.6 times the measured."}, "notes": ["BoltzTraP2 interpolated the bands from 239 irreducible k-points. The sums over the Fermi surface are at 300 K, without spin–orbit coupling. The plasma frequency is Drude's, unscreened. All electrons are taken to have one mean free path λ, which isn't calculated. Correlations that make electrons heavier are left out."], "values": {"plasma_frequency_eV": 2.67, "rms_fermi_velocity_1e5_m_per_s": 4.01, "resistivity_times_mean_free_path_1e-16_ohm_m2": 30.1, "lowest_plasma_frequency_eV": 2.24, "highest_plasma_frequency_eV": 3.3, "resistivity_times_mean_free_path_along_best_axis_1e-16_ohm_m2": 20.7, "resistivity_times_mean_free_path_along_worst_axis_1e-16_ohm_m2": 44.5}, "structure": {"cell": {"a": 17.454, "b": 3.897, "c": 8.156, "beta": 103.17}, "sites": [["Y", "4i", 0.1775, 0, 0.1374], ["Y", "4i", 0.1792, 0, 0.5624], ["Y", "4i", 0.4714, 0, 0.7187], ["C", "4i", 0.328, 0, 0.6594], ["Te", "2a", 0, 0, 0], ["Se", "2c", 0, 0, 0.5], ["Se", "4i", 0.3404, 0, 0.165]], "relaxed_in": "r²SCAN", "starting_structure": "a calculated one from the Alexandria database"}, "ground_state": {"method": "r²SCAN", "program": "dft", "energy_above_hull_meV_per_atom": 44, "magnetic_order": "none"}, "notes_on_the_results": {"notes": ["The plasma frequency is 3.30 eV along b, 2.33 at 8° from [10−1] and 2.24 at 30° from the normal to the ab plane, with a root mean square of 2.67. On their own k-mesh, these sums have 0.38 states per eV and atom at the Fermi level.", "The resistivity times λ is 20.7 × 10⁻¹⁶ Ω m² along b, 34.5 at 7° from a and 44.5 at 7° from the normal to the ab plane, with a harmonic mean of 30.1."]}, "run_times": {"this_property": ["r²SCAN single point with band energies, 3 runs (12 atoms, 160 k-points): from 12 s (bands at 82 k-points) to 22 s (bands at 320 k-points) on 16 vCPUs (AMD EPYC), summing to 53 s.", "BoltzTraP2, band interpolation and Boltzmann transport, 2 runs (12 atoms, 2 bands): 2 s (82 irreducible k-points) and 2 s (239 irreducible k-points) on 4 vCPUs (AMD EPYC).", "Together these used 14 vCPU-minutes."]}}